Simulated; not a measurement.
{"material": "amorphous Ge₃₈S₃₈Te₂₄", "family": "infrared chalcogenide glasses", "design": {"base": "S", "second": "Te", "second_percent": 24, "third": "Ge", "third_percent": 38, "fourth": null, "fourth_percent": 0}, "nominal_atomic_percent": {"Ge": 38.0, "S": 38.0, "Te": 24.0}, "method": "A learned potential (a NEP) cooled 6 melts of about 100 atoms (starting temperature 1200 K) at 0.7 K/ps, under 0.3 GPa, and another, PET-MAD, annealed them. r²SCAN+rVV10 then relaxed each glass's atoms and volume at 0 K. The melts were cooled under a load, which was chosen to bring six trial glasses near their measured densities. So fast a quench leaves more disorder than a real glass has, and the composition may really crystallise or unmix. VASP then calculated the cells in r²SCAN+rVV10 at one k-point, without spin. A learned potential proposes how the ions follow a strain or a field, and directions in which it slides are pinned. That can leave one cell's modulus a fifth too high. The moduli are Voigt's averages, an upper bound. Neighbours are counted within 0.4 Å of the sum of their covalent radii but not across four-membered rings, and their means are over the atoms. The mean bond length averages each kind of bond's median. The formation energy is from the elements' crystals and molecules, with no correction. The electrons' responses are plain r²SCAN's. The spectrum is of independent electrons on a finer mesh, with the empty bands raised by HSE06's shift. Tauc's line is fitted where α is 100,000 to 400,000 per cm. The index is at 1550 nm, from that spectrum alone. The index leaves out the defects' absorption, below the Tauc gap or under 0.25 eV in r²SCAN. A nearly gapless cell's index can be a fifth from the others'.", "check_against_measurements": {"summary": "Against measurements on chalcogenide films and glasses, this method's mean error, and its root-mean-square error in a change, were: density 3% low and 4% (32 cases, and 1 with no value); Young's modulus 14% low and 20% (32 cases); index 7% high and 11% (18 cases); dielectric constant κ 4% high and 24% (8 cases, and 2 with no value); Tauc gap 22% low and 29% (27 cases). Over amorphous materials of all sorts, they were 1% high and 2% for 50 bond lengths, and 1% high and 13% for 53 coordination numbers. Between like materials the Tauc gap did no better than predicting no change. There were too few cases to judge dielectric constant κ. No formation energy or thermal conductivity was compared.", "properties": {"density": {"bar": "met", "least_change_taken_as_resolved": "10%"}, "Young's modulus": {"bar": "missed, with an error in a change of 20%, against a bar of 13% and 44% for predicting no change", "least_change_taken_as_resolved": "22%"}, "refractive index": {"bar": "missed, with an error in a change of 11%, against a bar of 3.5% and 22% for predicting no change", "least_change_taken_as_resolved": "13%"}, "mean bond length": {"bar": "missed, with an error in a change of 2.7% among films, against a bar of 2% and 22% for predicting no change", "least_change_taken_as_resolved": "4%"}, "mean coordination number": {"bar": "missed, with an error in a change of 13% (15% among films), against a bar of 10% and 69% for predicting no change", "least_change_taken_as_resolved": "17%"}}, "failed": {"Tauc gap, between like materials": "an error in a change of 29%, against a bar of 9% and 24% for predicting no change"}}, "remarks": ["Tauc's line is fitted to the cells' mean r²SCAN spectrum of independent electrons, raised by that much, where α is 100,000 to 400,000 cm⁻¹."], "density_g_per_cm3": {"mean": 4.083, "standard_error": 0.025, "cells": 6}, "youngs_modulus_gpa": {"mean": 24.143, "standard_error": 0.773, "cells": 6}, "refractive_index": {"mean": 3.035, "standard_error": 0.058, "cells": 4}, "static_dielectric_constant": {"mean": 12.265, "standard_error": 0.462, "cells": 3}, "tauc_gap_ev": {"mean": 0.968, "standard_error": 0.061, "cells": 4}, "mean_coordination": {"mean": 2.74, "standard_error": 0.015, "cells": 6}, "mean_bond_length_angstrom": {"mean": 2.414, "standard_error": 0.005, "cells": 6}, "formation_energy_ev_per_atom": {"mean": -0.135, "standard_error": 0.002, "cells": 6}, "neighbours": {"Ge": {"Ge": {"number": 0.447, "median_distance_angstrom": 2.522}, "S": {"number": 2.057, "median_distance_angstrom": 2.251}, "Te": {"number": 1.241, "median_distance_angstrom": 2.639}}, "S": {"Ge": {"number": 2.057, "median_distance_angstrom": 2.251}}, "Te": {"Ge": {"number": 1.965, "median_distance_angstrom": 2.639}, "Te": {"number": 0.264, "median_distance_angstrom": 2.787}}}, "spectrum": {"note": "Near and below the gap it includes the defect states that so fast a quench leaves.", "photon_energy_ev": [0.5, 1.0, 1.5, 2.0, 2.5, 3.0, 3.5, 4.0], "epsilon_2": [0.001, 0.394, 2.468, 4.162, 5.889, 6.881, 7.147, 7.634]}, "notes_on_the_results": {"remarks": ["Cell 4 gave no response to a field. The electrons didn't reach self-consistency.", "HSE06's highest filled and lowest empty levels at Γ, which may be a defect's, lie 1.17, 1.03, 0.79, 1.13 eV apart in the cells. It puts the six levels on each side of the gap 0.42 eV further apart, on average, than r²SCAN does.", "The cells' own indices are 2.890, 3.038, 3.027, 3.176, and those cells' mean density is 4.071 g/cm³."]}, "run_times": ["melt and quench on a learned NEP in LAMMPS, and an anneal on PET-MAD-S 1.6, 6 runs (100 atoms): 888 to 1,217 s each on 4 vCPUs (AMD EPYC, Intel Xeon).", "r²SCAN+rVV10 relaxation in VASP, 6 runs (100 atoms): 269 to 1,608 s each on 16 vCPUs (AMD EPYC, Intel Xeon).", "r²SCAN response to a field in VASP, 3 runs (100 atoms): 1,191 to 4,229 s each on 16 vCPUs (AMD EPYC, Intel Xeon).", "r²SCAN+rVV10 force constants in VASP, 3 runs (100 atoms): 592 to 641 s each on 16 vCPUs (AMD EPYC, Intel Xeon).", "r²SCAN+rVV10 elastic constants in VASP, 6 runs (100 atoms): 611 to 1,251 s each on 16 vCPUs (AMD EPYC, Intel Xeon).", "HSE06 levels in VASP, 4 runs (100 atoms): 141 to 240 s each on 16 vCPUs (AMD EPYC, Intel Xeon).", "r²SCAN optical spectrum in VASP, 4 runs (100 atoms): 375 to 427 s each on 16 vCPUs (Intel Xeon).", "r²SCAN response to a field in VASP, with no result: 3,546 s on 16 vCPUs (Intel Xeon)."]}